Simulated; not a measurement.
{"formula": "YMgPtAg", "space_group": "F-43m", "property": "Bader charges", "method": {"name": "r²SCAN, with Bader's analysis of the density", "program": "our DFT code", "known_error": "In our tests on over 100 crystals, our DFT code's and VASP's mean charges of an element differed by 0.01 e in the median, and by about 0.3 e at most, in perchlorates, where our DFT code's match a calculation with all the electrons."}, "notes": ["A Bader charge is not an oxidation state: in a salt it's usually smaller, and in an alloy it also counts how the atoms share the space.", "Our own script averages the atoms' charges, and gives any maximum of the density on a bond between two like atoms of a non-metal or metalloid to those atoms.", "Electrons between the atoms, as in an electride, count as an atom's unless the density has a maximum there.", "The values leave out spin–orbit coupling."], "values": {"mean_charges_e": {"Y": 1.73, "Mg": 1.55, "Pt": -2.2, "Ag": -1.07}, "mean_basin_volumes_Å3": {"Y": 14.4, "Mg": 6.5, "Pt": 32.6, "Ag": 25.4}}, "structure": {"cell": {"a": 6.808}, "sites": [["Y", "4a", 0, 0, 0], ["Mg", "4b", 0.5, 0.5, 0.5], ["Pt", "4c", 0.25, 0.25, 0.25], ["Ag", "4d", 0.75, 0.75, 0.75]], "relaxed_in": "r²SCAN", "starting_structure": "a calculated one from the Alexandria database"}, "ground_state": {"method": "r²SCAN", "program": "our DFT code", "energy_above_hull_meV_per_atom": 82, "magnetic_order": "none"}, "run_times": {"this_property": ["Our DFT code, r²SCAN single point with Bader charges (4 atoms, 14×14×14 k-mesh): 11 s on 4 vCPUs (AMD EPYC)."]}}